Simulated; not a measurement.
{"formula": "NaI", "space_group": "Fm-3m", "property": "the optical frequencies, with the atoms that move in each", "method": {"name": "lattice dynamics at Γ, starting from the crystal as relaxed in rev-vdW-DF2", "program": "VASP 6.6.1", "run_in": "rev-vdW-DF2", "as_run": ["VASP calculated the vibrations at Γ from displacements in rev-vdW-DF2, for the relaxed crystal."], "in_general": "The harmonic frequencies at the zone centre of the primitive cell are calculated in the ground state's own method and magnetic order, for a metal or an insulator. They leave out the longitudinal shift, anharmonicity and the rest of the zone, so they can't show that a crystal is stable. Against 15 or more crystals' measurements, r²SCAN's and HSE06's highest frequency was typically 2 or 3% off, more if soft. Our DFT code gives the force constants, or VASP the forces on displaced atoms, from which our own scripts take them. The scripts impose the crystal's symmetry and the acoustic sum rule, and find the modes."}, "notes": ["VASP calculated the vibrations at Γ from displacements in rev-vdW-DF2, for the relaxed crystal."], "structure": {"cell": {"a": 6.442}, "sites": [["Na", "4a", 0, 0, 0], ["I", "4b", 0.5, 0.5, 0.5]], "relaxed_in": "rev-vdW-DF2", "starting_structure": "a measured one from the Crystallography Open Database"}, "values": {"lowest_optical_vibration_at_Γ_in_cm⁻¹": 118, "highest_vibration_at_Γ_without_the_longitudinal_shift_in_cm⁻¹": 118}, "notes_on_the_results": {"notes": ["Optical vibrations at Γ in cm⁻¹: 118 (×3). Its kinetic energy is 85% Na and 15% I. In a polar crystal these are the transverse frequencies.", "Each element's frequency in cm⁻¹, if one of its atoms moved in every primitive cell, all in step, with the other atoms held, as a root mean square over sites and directions: Na 109 and I 46. The root mean square of all the frequencies at Γ, with the three acoustic ones as zero, is 84 cm⁻¹."]}, "run_times": {"this_calculation": ["VASP, rev-vdW-DF2 forces in one displaced cell for Γ phonons, 2 runs (2 atoms, 5×5×5 k-mesh): 17 to 22 s each on 16 vCPUs."]}}